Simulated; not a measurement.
{"formula": "Sr4Al5", "space_group": "P6_3/mmc", "property": "optical response and colour of a metal", "method": {"name": "r²SCAN", "program": "dft", "known_error": "In our tests on 21 metals, its reflectance near 633 nm missed the measured one by 4 percentage points in the median, but by 19 to 28 in copper, TiN and AuAl₂, and in an earlier test by 38 in VN."}, "notes": ["The spectrum is that of independent particles, without local fields or spin–orbit coupling. The free electrons' damping isn't calculated, but taken as 0.1 eV. The transitions between bands are smeared by 0.1 eV, and their lifetimes, which would smooth peaks and dips, are left out.", "A reflectance is a flat surface's at normal incidence, and the colour is that of its mirror reflection in daylight. They and ε are means over polarisations. The film is free-standing and has that mean ε, and the sunlight is AM1.5G. The sphere is far smaller than the wavelength, and a value for a range is a mean over photon energy. The dip is the lowest clear local minimum from 390 to 750 nm, and its place is only rough.", "The lowest plasmon is taken as the first energy at which ε₁ rises through zero with an ε₂ under 2, or under 5 if that zero is sharp. The strongest peak of energy loss can lie far higher. Over 8 eV ε₁ often grazes zero, so the plasmon can be many eV wide, and another zero could have counted. Its energy hasn't been tested against measurement."], "structure": {"cell": {"a": 5.879, "c": 17.274}, "sites": [["Sr", "4e", 0, 0, 0.1437], ["Sr", "4f", "1/3", "2/3", 0.0674], ["Al", "4f", "1/3", "2/3", 0.6281], ["Al", "6h", 0.4941, 0.9882, 0.25]], "relaxed_in": "r²SCAN", "starting_structure": "a guess, made by putting other elements into another crystal's structure, and relaxing or resizing it with learned potentials"}, "values": {"unscreened_plasma_energy_of_free_electrons_eV": 2.34, "least_unscreened_plasma_energy_over_polarisations_eV": 2.26, "polarisation_of_plasmon_and_onset": "none, as they are those of the mean ε", "lowest_plasmon_eV": 11.12, "interband_onset_eV": null, "reflectance_percent": {"450 nm": 49, "550 nm": 55, "633 nm": 55, "650 nm": 54}, "permittivity_at_633_nm": {"ε1": -0.35, "ε2": 21}, "dip_in_reflectance": {"wavelength_nm": 420, "reflectance_percent": 47}, "interband_ε2": {"0.5 eV": 48, "0.75 eV": 40, "1 eV": 30, "1.25 eV": 29, "1.5 eV": 21, "2 eV": 20, "3 eV": 12, "5 eV": 4.2}, "plasmonic_quality_−ε1/ε2_at_633_nm": 0.02, "colour_CIELAB": {"L*": 79, "a*": -2, "b*": 5, "C*": 6}, "sunlight_absorbed_by_an_opaque_piece_percent": 45, "daylight_through_a_10_nm_film_percent": 26, "width_of_hyperbolic_range_eV": 0.0, "absorption_of_a_small_sphere_in_water_um2_per_um3": {"400 to 700 nm": 19, "700 to 1350 nm": 5.6}, "mean_interband_ε2_from_800_to_2500_nm": 33}, "ground_state": {"method": "r²SCAN", "program": "dft", "energy_above_hull_meV_per_atom": 0, "magnetic_order": "none"}, "notes_on_the_results": {"notes": ["The free electrons' plasma energy is 2.34 eV (2.3 across c and 2.5 along c). The mean ε₁ first rises through zero at 0.29 eV, but with an ε₂ of 48 that is too damped to count as a plasmon. The lowest zero that is sharp, or has little loss, is the plasmon at 11.12 eV.", "Up to 8 eV, the mean ε₂ of the transitions between bands has a local peak of 49 at 0.6 eV. It is already over 1 at 0.3 eV, the lowest energy that is looked at, so no onset is given. A clear window, in which it stays under 1 just above the plasmon, is looked for only where the plasmon lies under 5 eV.", "At 633 nm, by axis, ε is −2.0 + 17i across c and 3.0 + 28i along c. Depending on the polarisation, it reflects 53% across c and 57% along c, a contrast of 4 points.", "The absorption of a small sphere of it in water has no strong, clear peak between 0.5 and 5 eV, but rises to 127 μm² per μm³ by 5 eV. The sphere's plasmon needs ε₁ near −3.5 and a small ε₂.", "From 1.22 eV to 2.00 eV, ε₁ is negative for one polarisation and positive for another, and that is the widest of several such stretches. But to count as hyperbolic it has to be larger in size than ε₂ in both, and no such range is 0.05 eV wide. Within that stretch it comes nearest at 1.52 eV, where ε is −4.9 + 22i across c and 6.4 + 17i along c."]}, "run_times": {"this_property": ["r²SCAN single point with independent-particle optics (18 atoms, 192 k-points, 236 bands, k·p interpolation between the k-points): 2.5 min on 4 vCPUs (AMD EPYC)."]}}